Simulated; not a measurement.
{"formula": "TbPd2Ge2", "space_group": "I4/mmm", "property": "orbital make-up of the electronic states", "method": {"name": "r²SCAN, with Löwdin's projections of the states", "program": "our DFT code", "known_error": "In our tests on 61 crystals, our DFT code and VASP agreed within 0.05 eV on a centre and 1 point on a share nine times in ten, but another choice of orbitals often changes a share by 10 to 60% of itself, and typically moves a centre by 0.1 eV, or by 0.3 for an early metal's d and 0.7 for a metal's p."}, "notes": ["Our DFT code projects the states on free atoms' orbitals, made orthogonal by Löwdin's method, and our own script averages over energy, so counts and shares are approximate.", "A shell's centre is the mean energy of the middle 80% of its filled states, over all its element's atoms, and its marks are the means around their 10% and 90% points. Its count includes its share of the bonds, so a formally empty shell has one too.", "Energies are from the Fermi level, and states are counted down to −12 eV, or −17 for Tb 5d, Ge 4s and Ge 4p. A shell may have gaps between its marks, so its centre is a mean and needn't be a level. Weight in a distant band can pull a mark far out, and the centre too.", "Densities of states are of both spins, and are converged to about 5%, except beside narrow peaks and in dips. Those at the Fermi level are averaged over about 0.1 eV, so beside a steep edge they take in its tail.", "The rest of the states lies in shells that aren't named, such as most elements' outer s, or in no orbital, as between the atoms. Most metals' empty p shells aren't projected on, so their neighbours' counts and shares take in part of that weight.", "The d shell of Tb is wide enough to take in part of the neighbours' states, so its weight in the filled states and at the Fermi level can be too high.", "The remaining notes are on the crystal's structure and ground state.", "Tb is calculated as trivalent, with its 4f electrons held in the core, so their moment and levels are left out. Its PAW file is pslibrary's, regenerated with an added f projector that was set by agreement with VASP."], "caution": "The crystal's structure or ground state is in some doubt; see the notes after the results.", "values": {"filled_shells": {"Tb 5d": {"electrons_per_atom": 2.0, "centre_eV": -2.5, "lower_mark_eV": -7.8, "upper_mark_eV": -0.3}, "Pd 4d": {"electrons_per_atom": 9.3, "centre_eV": -3.58, "lower_mark_eV": -5.2, "upper_mark_eV": -1.7}, "Ge 4s": {"electrons_per_atom": 1.3, "centre_eV": -9.35, "lower_mark_eV": -11.0, "upper_mark_eV": -3.8}, "Ge 4p": {"electrons_per_atom": 2.9, "centre_eV": -3.53, "lower_mark_eV": -6.5, "upper_mark_eV": -0.6}}, "states_at_the_fermi_level_per_eV_per_atom": 0.46, "mean_states_per_eV_per_atom_in_ranges_from_the_fermi_level": {"−1.5 to 0 eV": 0.55, "−0.3 to 0 eV": 0.54, "0 to 0.3 eV": 0.38, "0 to 1.5 eV": 0.31}, "shares_at_the_fermi_level_percent": {"Pd 4d": 30, "Ge 4p": 30, "Tb 5d": 29, "Ge 4s": 4, "the rest": 7}, "states_at_the_fermi_level_per_eV_per_atom_of_its_element": {"Tb 5d": 0.67, "Pd 4d": 0.35, "Ge 4s": 0.047, "Ge 4p": 0.34}}, "structure": {"cell": {"a": 4.235, "c": 10.141}, "sites": [["Tb", "2a", 0, 0, 0], ["Pd", "4d", 0, 0.5, 0.25], ["Ge", "4e", 0, 0, 0.3807]], "relaxed_in": "r²SCAN", "starting_structure": "a calculated one from the Materials Project"}, "ground_state": {"method": "r²SCAN", "program": "our DFT code", "energy_above_hull_meV_per_atom": 0, "magnetic_order_without_4f_moments": "none"}, "notes_on_the_results": {"notes": ["Within 1.5 eV of the Fermi level the density of states, per eV and atom and averaged over about 0.1 eV, is highest (0.81) at −0.45 eV. It stays above half of that from −0.97 to +0.08 eV. Within 1.5 eV of the Fermi level it is lowest (0.19) at the upper end of that range.", "The remaining notes are on the crystal's structure and ground state.", "Learned potentials relaxed some other structures of this formula and put them higher, and DFT didn't calculate them, so one may still be lower."]}, "run_times": {"this_property": ["Our DFT code, r²SCAN single point with density of states (5 atoms, 9×9×9 k-mesh, 17×17×17 k-mesh for the density of states): 28 s on 4 vCPUs (AMD EPYC)."]}}